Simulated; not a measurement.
{"formula": "Ba2Ti6O13", "space_group": "C2/m", "property": "surface energy and band edges", "of": {"face": "(2 0 -1)", "termination": "O, with O at 0.37 Å and Ba at 0.58 Å beneath it as cut"}, "method": {"name": "r²SCAN+U (U = 1.4 eV on Ti) on a slab", "program": "dft", "known_error": "Magnets with a gap are untested, and on ten faces of other crystals ionisation energies were on average 0.8 eV too low in r²SCAN and 0.4 eV off in HSE06, and up to 1.7 and 1.1 too low. No slab in those tests had a U."}, "notes": ["The slab was started in the crystal's magnetic order, and no other was tried at the face.", "The moments are sizes, for each element's outermost atoms, however deep those lie. Each is within a sphere whose radius is about 0.4 of its atom's shortest bond, so a change in that bond at the face changes the value by that alone.", "The cut breaks 13.9 Ba–O (2.80 to 3.27 Å) and 4.6 Ti–O (1.86 Å) bonds per nm², for the two new faces together.", "With a U, the d or f electrons at a face may have several states, and no other was sought.", "The slab is bare and stoichiometric. A learned potential (PET-OMat) chose its cut and starting positions, from which r²SCAN+U relaxed it, with its middle held. A reconstruction may have been missed.", "The remaining notes are on the crystal's structure and ground state.", "A non-collinear magnetic order, of which none was calculated, may be lower.", "r²SCAN+U can choose the wrong magnetic order, or give one to a crystal that really has none.", "A U can give moments to a compound with one d electron that really has none, as it does the metal SrVO₃, and VO₂, whose ions really pair."], "structure": {"cell": {"a": 15.177, "b": 3.954, "c": 9.086, "beta": 98.39}, "sites": [["Ba", "4i", 0.4491, 0, 0.2246], ["Ti", "4i", 0.1206, 0, 0.0991], ["Ti", "4i", 0.1688, 0, 0.4435], ["Ti", "4i", 0.2472, 0, 0.7787], ["O", "2a", 0, 0, 0], ["O", "4i", 0.0709, 0, 0.3011], ["O", "4i", 0.13, 0, 0.6202], ["O", "4i", 0.1697, 0, 0.9201], ["O", "4i", 0.2357, 0, 0.2461], ["O", "4i", 0.2996, 0, 0.57], ["O", "4i", 0.3754, 0, 0.8896]], "relaxed_in": "r²SCAN+U (U = 1.4 eV on Ti)", "starting_structure": "a calculated one from the Materials Project", "slab": {"atoms": 126, "thickness_A": 18.7, "surface_cell": {"a": 7.91, "b": 11.13, "gamma": 100.2}}}, "values": {"surface_energy_J_per_m2": 0.84, "ionisation_energy_eV": 3.27, "electron_affinity_eV": 2.48, "gap_at_face_eV": 0.79, "tensile_surface_stress_averaged_over_directions_N_per_m": -0.1, "outer_atoms_move_out_from_slab_middle_A": {"O": -0.06}, "moment_within_spheres_of_topmost_atoms_μB": {"Ti": 0.63}, "their_moment_within_spheres_in_the_crystal_μB": {"Ti": 0.48}}, "ground_state": {"method": "r²SCAN+U", "program": "dft", "energy_above_hull_meV_per_atom": 0, "magnetic_order": "antiferromagnetic"}, "notes_on_the_results": {"notes": ["A calculation of the band edges in HSE06 failed, since the slab's spins changed in one of its runs."]}, "run_times": {"this_property": ["The learned potential PET-OMat, first guess at the structure, which DFT may not use (42 atoms): 12 s on 4 vCPUs (AMD EPYC).", "The learned potential PET-OMat, screening and relaxations of candidate slabs, 4 runs: from 84 s (at most 96 atoms, 1 face) to 7.5 min (at most 200 atoms, 6 faces) on 16 vCPUs, summing to 15 min.", "r²SCAN+U relaxation in a fixed cell, 4 runs (84 atoms, spin-polarised, cell with vacuum): from 32 min (6 k-points, 13 steps) to 95 min (9 k-points, 9 steps) on 16 vCPUs (AMD EPYC), summing to 4.4 h.", "r²SCAN+U relaxation in a fixed cell, 8 runs (spin-polarised, cell with vacuum): from 15 min (126 atoms, 9 k-points, 5 steps) to 4.2 h (126 atoms, 20 k-points, 8 steps) on 32 vCPUs, summing to 17 h.", "r²SCAN+U single point, 10 runs (spin-polarised): from 1.7 min (42 atoms, 4×4×4 k-mesh) to 22 min (84 atoms, 9 k-points, cell with vacuum) on 16 vCPUs, summing to 90 min.", "r²SCAN+U single point, 16 runs (spin-polarised): from 6.7 min (42 atoms, 392 k-points) to 8.4 h (126 atoms, 49 k-points, cell with vacuum) on 32 vCPUs, summing to 26 h.", "r²SCAN+U single point with band energies, 4 runs (126 atoms, spin-polarised, cell with vacuum): from 15 min (12 k-points, bands at 17 k-points) to 2.2 h (42 k-points, bands at 17 k-points) on 32 vCPUs, summing to 3.5 h.", "r²SCAN+U single point with band energies, 2 runs (42 atoms, bands at 1 k-point, spin-polarised): 54 s (18 k-points) and 2.0 min (45 k-points) on 16 vCPUs.", "HSE06 single point with band energies (42 atoms, 18 k-points, bands at 6 k-points, spin-polarised): 21 min on 32 vCPUs (AMD EPYC).", "HSE06 single point, 3 runs (84 atoms, spin-polarised, cell with vacuum): from 3.0 h (6 k-points) to 3.5 h (9 k-points) on 32 vCPUs, summing to 9.4 h.", "r²SCAN+U relaxation in a fixed cell, with its SCF unconverged (84 atoms, 9 k-points, spin-polarised, cell with vacuum): 19 min on 16 vCPUs (AMD EPYC).", "HSE06 single point, with its SCF unconverged, 2 runs (84 atoms, 9 k-points, spin-polarised, cell with vacuum): 20 to 74 min each on 32 vCPUs (AMD EPYC).", "r²SCAN+U single point, with its SCF unconverged, 4 runs (126 atoms, spin-polarised, cell with vacuum): from 60 min to 4.5 h (both of those: 16 k-points) on 32 vCPUs, summing to 13 h.", "r²SCAN+U single point, out of memory, 2 runs (126 atoms, spin-polarised, cell with vacuum): 21 s (42 k-points) and 21 s (49 k-points) on 32 vCPUs (AMD EPYC).", "HSE06 single point, unfinished (84 atoms, 9 k-points, spin-polarised, cell with vacuum): 20 h on 32 vCPUs (AMD EPYC).", "Together these used 3011 vCPU-hours.", "These runs were for 5 cuts of its faces together."]}}